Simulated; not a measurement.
{"formula": "BaV2O6·H2O", "space_group": "P2_12_12_1", "property": "the elastic constants, and the bulk, shear and Young's moduli", "method": {"name": "small strains, starting from the crystal as relaxed in MS2", "program": "VASP 6.6.1", "run_in": "MS2", "as_run": ["VASP strained the relaxed crystal, in MS2."], "by_quantity": ["bulk modulus: MS2, Hill's mean"], "in_general": "The cell is strained slightly along each independent direction, its atoms are relaxed, and the elastic constants are read from the stresses, in the ground state's own method and magnetic order. The moduli are Hill's means for a dense polycrystal at 0 K. They say how a perfect crystal gives at first, and nothing of when it yields or breaks. Our DFT code, VASP or ABINIT gives the forces and stresses, and our own scripts fit the constants to them. Outside our DFT code they also relax the atoms, and they correct VASP's stress for its cutoff."}, "notes": ["VASP strained the relaxed crystal, in MS2."], "values": {"bulk_modulus_in_GPa": 33, "shear_modulus_in_GPa": 17, "Young's_modulus_in_GPa": 44}, "structure": {"cell": {"a": 7.378, "b": 8.984, "c": 9.928}, "sites": [["Ba", "4a", 0.234, 0.1091, 0.4721], ["V", "4a", 0.0281, 0.7735, 0.6775], ["V", "4a", 0.2162, 0.4994, 0.4898], ["O", "4a", 0.0063, 0.2376, 0.6617], ["O", "4a", 0.0553, 0.599, 0.5913], ["O", "4a", 0.0923, 0.3836, 0.3974], ["O", "4a", 0.0943, 0.8622, 0.3438], ["O", "4a", 0.145, 0.6036, 0.0788], ["O", "4a", 0.1655, 0.3724, 0.8853], ["O", "4a", 0.2091, 0.8794, 0.67], ["H", "4a", 0.0139, 0.8749, 0.2667], ["H", "4a", 0.1485, 0.7648, 0.3328]], "relaxed_in": "MS2", "starting_structure": "one from the Crystallography Open Database (Avtamonova et al., Izvestiya Akademii Nauk SSSR, Neorganicheskie Materialy, 1988), to which we added H by geometry"}, "notes_on_the_results": {"notes": ["Elastic constants in GPa (atoms relaxed under strains of about 1%, x along a and y in the plane of a and b): C₁₁ = 61.0, C₁₂ = 28.5, C₁₃ = 22.3, C₂₂ = 73.0, C₂₃ = 22.1, C₃₃ = 34.7, C₄₄ = 12.9, C₅₅ = 19.6, C₆₆ = 25.8.", "A polycrystal, by Hill's mean: bulk modulus 32.7 GPa, shear modulus 17.1 GPa, Young's modulus 43.6 GPa, Poisson's ratio 0.28."]}, "run_times": {"this_calculation": ["The learned potential PET-OMat, finite-difference Hessian to precondition DFT's relaxation, 7 runs (48 atoms): 20 to 36 s each on 4 vCPUs (AMD EPYC), summing to 3.9 min.", "VASP, MS2 relaxation in a fixed cell for the elastic constants, 6 runs (48 atoms, 36 k-points): from 98 min (14 steps) to 4.3 h (20 steps) on 32 vCPUs, summing to 16 h.", "VASP, MS2 relaxation in a fixed cell for the elastic constants (48 atoms, 36 k-points, 7 steps): 54 min on 16 vCPUs (Intel Xeon).", "Together these used 535 vCPU-hours."]}}